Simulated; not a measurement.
{"formula": "ScCoGa2", "space_group": "Pnma", "property": "relaxed structure and formation energy", "method": {"name": "r²SCAN", "program": "dft", "known_error": "On alloys and other crystals with few anions or none in our tests, it missed measured formation enthalpies by 0.05 eV per atom and volumes by 1.5% on average. Its competing phases and elements may have used any of our builds. Put on one zero, their energies agreed within 0.13 meV per atom in nine of ten, but about one magnetic run in fifty ended in another state."}, "notes": ["A learned potential took the relaxation's first steps, and DFT finished it. No distortion of lower symmetry was looked for, except any that an order of spins or orbitals brings, so the crystal may be unstable against one.", "The hull is built from a list of measured and predicted phases of these elements, in the same method. Most of those were relaxed by a learned potential and then loosely by DFT, which in a few left the potential's cell as it was.", "In our tests the cohesive energies of 22 transition metals missed by 0.4 eV per atom on average, and a compound carries its elements' errors in proportion.", "The states at the Fermi level are averaged over about 0.1 eV.", "The formation energy is relative to hcp Sc (ferromagnetic in r²SCAN, unlike the real metal; the moments lower that metal by about 40 meV per Sc atom), ferromagnetic fcc Co (lower in r²SCAN than its usual form) and α-Ga.", "r²SCAN puts the magnetic metals Cr, Fe and Co too low in energy beside many of their compounds, so one that has been made can seem unstable, most of all where that element is among its competing phases. In our tests, the formation energies of CoSb, Co₂P, Zr₂Co, HfCo₂, FeGe, FeSi and Cr₃Si lay about 0.1 to 0.2 eV per atom above measured ones, but those of Pt's alloys with Cr or Fe (CrPt₃, FePt, FePt₃ and Fe₃Pt) lay about as far below."], "values": {"formation_energy_eV_per_atom": -0.481, "energy_above_hull_meV_per_atom": 43, "cohesive_energy_eV_per_atom": 4.09, "band_gap_eV": 0.0, "states_at_fermi_level_per_eV_per_atom": 0.6, "unenhanced_sommerfeld_coefficient_mJ_per_K2_per_mol_of_atoms": 1.4, "density_g_per_cm3": 6.59, "volume_Å3_per_atom": 15.34, "magnetic_order": "none", "dimensions_of_bonding": 3, "is_polar": false, "nearest_neighbours_Å": {"Co–Ga": 2.39, "Sc–Co": 2.68}, "neighbours": {"Sc": "3 Co (1 at 2.68, 1 at 2.81 and 1 at 2.92 Å), 10 Ga at 2.87 to 3.14 Å and 2 Sc at 3.52 Å", "Co": "6 Ga (2 at 2.39, 2 at 2.42 and 2 at 2.45 Å) and 3 Sc (1 at 2.68, 1 at 2.81 and 1 at 2.92 Å)", "Ga": "3 Co (1 at 2.39, 1 at 2.42 and 1 at 2.45 Å), 4 Ga (1 at 2.62, 1 at 2.84 and 2 at 2.89 Å) and 5 Sc at 2.87 to 3.14 Å"}, "shortest_distances_of_other_pairs_Å": {"Co–Co": 3.8}, "lowest_mixture_of_other_formulas": [{"formula": "Sc3CoGa5", "space_group": "P-62m", "share_of_atoms": 0.692, "formation_energy_eV_per_atom": -0.651, "structure_is_by_analogy": true}, {"formula": "ScCo6Ga6", "space_group": "Immm", "share_of_atoms": 0.25, "formation_energy_eV_per_atom": -0.296, "structure_is_by_analogy": true}, {"formula": "Co", "share_of_atoms": 0.058}], "energy_above_that_mixture_meV_per_atom": 43}, "structure": {"cell": {"a": 7.205, "b": 6.59, "c": 5.169}, "sites": [["Sc", "4c", 0.0384, 0.25, 0.1086], ["Co", "4c", 0.3876, 0.25, 0.8662], ["Ga", "8d", 0.1745, 0.0515, 0.6092]], "relaxed_in": "r²SCAN", "before_relaxation": {"source": "a calculated one from the Alexandria database", "space_group": "Pnma", "cell": {"a": 7.182, "b": 6.735, "c": 5.204}, "sites": [["Sc", "4c", 0.0377, 0.25, 0.1104], ["Co", "4c", 0.3868, 0.25, 0.87], ["Ga", "8d", 0.1757, 0.0504, 0.6098]]}}, "notes_on_the_results": {"notes": ["Another structure of this formula, one built by analogy with a form of ScNiGa₂, in space group Cmcm, lies 18 meV per atom below the crystal. That structure has a formation energy of −0.499 eV per atom and 15.2 Å³ per atom, and is listed with 8 atoms in its primitive cell. On its own mesh of k-points, that structure's gap is zero in r²SCAN.", "No lower state came from starting with parallel or opposed spins."]}, "run_times": {"relaxation_and_ground_state": ["The learned potential PET-OMat, first guess at the structure, which DFT may not use (16 atoms): 9 s on 4 vCPUs (AMD EPYC).", "r²SCAN single point, 2 runs (16 atoms): 17 s (144 k-points, light settings) and 45 s (48 k-points, spin-polarised) on 4 vCPUs (Intel Xeon).", "r²SCAN single point, 9 runs: from 17 s (16 atoms, 144 k-points, spin-polarised, light settings) to 85 s (32 atoms, 72 k-points, spin-polarised, light settings) on 16 vCPUs, summing to 4.7 min.", "r²SCAN relaxation (16 atoms, 160 k-points, 5 steps): 17 s on 16 vCPUs (Intel Xeon).", "r²SCAN single point with band energies (16 atoms, 200 k-points, bands at 176 k-points): 27 s on 16 vCPUs (Intel Xeon).", "Together these used 92 vCPU-minutes."]}}